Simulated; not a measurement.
{"formula": "SrO2", "space_group": "I4/mmm", "property": "relaxed structure and ground state", "method": {"name": "rVV10", "program": "VASP 6.6.1", "in_general": "The crystal is relaxed with density functional theory in VASP, a plane-wave PAW code, using rVV10, a nonlocal van der Waals functional, with spin. DFT starts from a learned potential's guess (PET-MAD or PET-OMat) where that lies near the starting structure, and from the starting structure too where the guess goes far. A few collinear magnetic orders are tried wherever a moment survives, and the relaxation keeps the starting symmetry unless such an order lowers it. All this is at 0 K, for perfectly ordered crystals, without zero-point energy, spin–orbit coupling or a Hubbard U. VASP gives the energies, forces and stresses, and our own optimiser moves the atoms and the cell, with the stress corrected for the finite cutoff."}, "structure": {"cell": {"a": 3.57, "c": 6.727}, "sites": [["Sr", "2a", 0, 0, 0], ["O", "4e", 0, 0, 0.3867]], "relaxed_in": "rVV10", "starting_structure": "a measured one from the Crystallography Open Database", "before_relaxation": {"space_group": "I4/mmm", "cell": {"a": 3.55, "c": 6.55}, "sites": [["Sr", "2a", 0, 0, 0], ["O", "4e", 0, 0, 0.397]]}}, "values": {"volume_Å3_per_atom": 14.28, "density_g_per_cm3": 4.64, "formation_energy_eV_per_atom": -2.115, "band_gap_eV": 2.74, "least_direct_gap_eV": 3.02, "magnetic_order": "none"}, "measured": ["Measured at an unlisted temperature: a = 3.550 Å and c = 6.550 Å (Zeitschrift für Kristallographie 92, 344, 1935; COD 1010114). Cells that old were often given in kX units, and so may be 0.2% too short. The relaxed volume is 3.9% larger. In the measured cell, the relaxed fractional coordinates put every atom within 0.07 Å of its measured place."], "notes_on_the_results": {"notes": ["Relaxed SrO₂: space group I4/mmm, 3 atoms in the primitive cell, 14.28 Å³ per atom, 4.64 g/cm³", "Neighbours: Sr has 10 O (2 at 2.60 and 8 at 2.64 Å). O has 1 O at 1.52 Å and 5 Sr (1 at 2.60 and 4 at 2.64 Å). The shortest Sr–Sr distance is 3.57 Å.", "Formation energy: −2.115 eV per atom, from fcc Sr (space group Fm-3m) and O₂ molecules.", "Magnetism: no moments survive from a start with parallel spins.", "Band gap (rVV10): 2.74 eV, indirect, from the zone-boundary point k = (0, 0, 1) to a point near k = (0.01, 0, 0.6). The least direct gap is 3.02 eV, at the zone-boundary point k = (0, 0, 1). Here k is in the reciprocal axes of the conventional cell."]}, "run_times": {"this_calculation": ["VASP, rVV10 single point, 2 runs (3 atoms): 11 s (5×5×5 k-mesh, spin-polarised, light settings) and 17 s (432 k-points) on 16 vCPUs.", "The learned potential PET-OMat, finite-difference Hessian to precondition DFT's relaxation (3 atoms): 12 s on 4 vCPUs (AMD EPYC).", "VASP, rVV10 relaxation (3 atoms, 5×5×5 k-mesh, 3 steps): 33 s on 16 vCPUs (Intel Xeon).", "VASP, rVV10 single point with band energies (3 atoms, 200 k-points, bands at 140 k-points): 37 s on 16 vCPUs (Intel Xeon).", "Together these used 27 vCPU-minutes."]}}